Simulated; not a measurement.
{"formula": "Zr4NiAu", "space_group": "P4/mcc", "property": "relaxed structure and formation energy", "method": {"name": "r²SCAN", "program": "our DFT code", "known_error": "On alloys and other crystals with few anions or none in our tests, it missed measured formation enthalpies by 0.05 eV per atom and volumes by 1.5% on average. Its competing phases and elements may have used any of our builds. Put on one zero, their energies agreed within 0.13 meV per atom in nine of ten, but about one magnetic run in fifty ended in another state."}, "notes": ["A learned potential took the relaxation's first steps, and DFT finished it. No distortion of lower symmetry was looked for, except any that an order of spins or orbitals brings, so the crystal may be unstable against one.", "The values with spin–orbit coupling rest on a further run, with no atom moved. All the others leave it out. In our tests on six compounds, our DFT code and VASP differed by 0.01 eV per atom on average in the coupling's effect on the formation energy.", "The hull is built from a list of measured and predicted phases of these elements, in the same method. Most of those were relaxed by a learned potential and then loosely by DFT, which in a few left the potential's cell as it was.", "In our tests the cohesive energies of 22 transition metals missed by 0.4 eV per atom on average, and a compound carries its elements' errors in proportion.", "The states at the Fermi level are averaged over about 0.1 eV.", "The formation energy is relative to ω-Zr (lower in r²SCAN than its usual form), ferromagnetic fcc Ni and fcc Au.", "Our list of phases has no other structure of this formula, so none was compared."], "structure": {"cell": {"a": 6.634, "c": 5.405}, "sites": [["Zr", "8m", 0.1483, 0.3291, 0], ["Ni", "2a", 0, 0, 0.25], ["Au", "2c", 0.5, 0.5, 0.25]], "relaxed_in": "r²SCAN", "before_relaxation": {"source": "a calculated one from the Alexandria database", "space_group": "P4/mcc", "cell": {"a": 6.673, "c": 5.424}, "sites": [["Zr", "8m", 0.1476, 0.3294, 0], ["Ni", "2a", 0, 0, 0.25], ["Au", "2c", 0.5, 0.5, 0.25]]}}, "values": {"formation_energy_eV_per_atom": -0.344, "energy_above_hull_meV_per_atom": 58, "cohesive_energy_eV_per_atom": 5.48, "band_gap_eV": 0.0, "states_at_fermi_level_per_eV_per_atom": 0.89, "unenhanced_sommerfeld_coefficient_mJ_per_K2_per_mol_of_atoms": 2.09, "density_g_per_cm3": 8.67, "volume_Å3_per_atom": 19.82, "magnetic_order": "none", "formation_energy_with_spin_orbit_eV_per_atom": -0.364, "band_gap_with_spin_orbit_eV": 0.0, "states_at_fermi_level_with_spin_orbit_per_eV_per_atom": 0.93, "dimensions_of_bonding": 3, "is_polar": false, "nearest_neighbours_Å": {"Au–Au": 2.7, "Ni–Ni": 2.7, "Zr–Ni": 2.75}, "neighbours": {"Zr": "2 Ni at 2.75 Å, 2 Au at 2.92 Å and 11 Zr at 3.00 to 3.67 Å", "Ni": "2 Ni at 2.70 Å and 8 Zr at 2.75 Å", "Au": "2 Au at 2.70 Å and 8 Zr at 2.92 Å"}, "lowest_mixture_of_other_formulas": [{"formula": "Zr3Au", "space_group": "Pm-3n", "share_of_atoms": 0.667, "formation_energy_eV_per_atom": -0.375, "structure_is_from": "the Materials Project"}, {"formula": "ZrNi", "space_group": "Cmcm", "share_of_atoms": 0.333, "formation_energy_eV_per_atom": -0.456, "structure_is_from": "the Materials Project"}], "energy_above_that_mixture_meV_per_atom": 58}, "notes_on_the_results": {"notes": ["No lower state came from starting with parallel or opposed spins."]}, "run_times": {"relaxation_and_ground_state": ["The learned potential PET-OMat, first guess at the structure, which DFT may not use (12 atoms): 7 s on 4 vCPUs (AMD EPYC).", "Our DFT code, r²SCAN single point, 14 runs (12 atoms): from 15 s (48 k-points, spin-polarised) to 78 s (128 k-points, spin-polarised, light settings) on 4 vCPUs (Intel Xeon), summing to 9.5 min.", "Our DFT code, r²SCAN single point, 4 runs (spin-polarised, light settings): from 11 s to 33 s (both of those: 24 atoms, 64 k-points) on 16 vCPUs, summing to 91 s.", "Our DFT code, r²SCAN relaxation (12 atoms, 160 k-points, 5 steps): 9 s on 16 vCPUs (Intel Xeon).", "Our DFT code, r²SCAN single point with band energies (12 atoms, 180 k-points, bands at 100 k-points): 6 s on 16 vCPUs (AMD EPYC).", "Our DFT code, r²SCAN single point with density of states (12 atoms, 108 k-points, 864-point k-mesh for the density of states): 12 s on 16 vCPUs (Intel Xeon).", "Our DFT code, r²SCAN+SOC single point with density of states (12 atoms, 108 k-points, 864-point k-mesh for the density of states): 53 s on 16 vCPUs (Intel Xeon).", "Together these used 84 vCPU-minutes."]}}